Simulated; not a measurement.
{"formula": "YFeO3", "space_group": "Pnma", "property": "the band gap in LAK, TASK, mTASK or HLE17, semilocal stand-ins for a hybrid", "method": {"name": "a meta-GGA made for gaps, starting from the crystal as relaxed in r²SCAN+U (U = 2.5 eV on Fe)", "program": "VASP 6.6.1", "settings": {"functional": "mTASK"}, "run_in": "mTASK", "in_general": "Each meta-GGA is self-consistent on the ground state's structure and magnetic order, without spin–orbit coupling. Against measured gaps, our mean signed errors for s–p semiconductors and for insulators over 4.5 eV were: TASK +0.1 and −0.5 eV, mTASK +0.4 and +0.5, LAK −0.2 and −2.4, HLE17 −0.3 and −1.7, and r²SCAN −0.6 and −2.5. All were low for oxides with empty d shells, and TASK averaged −0.7 in oxides and fluorides. VASP gives the levels, and our own scripts find the band edges. Any check in GPAW calls Libxc through a wrapper of our own for LAK and HLE17, and makes some of its PAW files afresh."}, "structure": {"cell": {"a": 5.601, "b": 7.629, "c": 5.285}, "sites": [["Y", "4c", 0.0687, 0.25, 0.4811], ["Fe", "4a", 0, 0, 0], ["O", "4c", 0.459, 0.25, 0.6127], ["O", "8d", 0.1958, 0.558, 0.6929]], "relaxed_in": "r²SCAN+U (U = 2.5 eV on Fe)", "starting_structure": "a measured one from the Crystallography Open Database"}, "values": {"band_gap_in_mTASK_in_eV": 2.99, "excess_of_the_least_direct_gap_over_the_band_gap_in_mTASK_in_eV": 0}, "notes_on_the_results": {"notes": ["Band gap in mTASK, by VASP, on the structure and in the magnetic order that r²SCAN+U gave: 2.99 eV, direct, at the zone-boundary point k = (0, 0.5, 0.5). Here k is in the reciprocal axes of the conventional cell.", "Band gap in r²SCAN+U itself, by our DFT code in the ground state: 2.69 eV, direct, at the zone-boundary point k = (0, 0.5, 0.5).", "Moments within atomic spheres in mTASK: Fe 4.02 μB (r²SCAN+U has 3.94)."]}, "run_times": {"this_calculation": ["VASP, mTASK ground state and band-edge search, including its r²SCAN start (20 atoms, 36 k-points, spin-polarised): 47 min on 16 vCPUs (AMD EPYC)."]}}